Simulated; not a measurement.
{"formula": "La2YRh4Sn3", "space_group": "P-4m2", "property": "relaxed structure and formation energy", "method": {"name": "r²SCAN", "program": "dft", "known_error": "On alloys and other crystals with few anions or none in our tests, it missed measured formation enthalpies by 0.05 eV per atom and volumes by 1.5% on average. Its competing phases and elements may have used any of our builds. Put on one zero, their energies agreed within 0.13 meV per atom in nine of ten, but about one magnetic run in fifty ended in another state."}, "notes": ["A learned potential took the relaxation's first steps, and DFT finished it. No distortion of lower symmetry was looked for, except any that an order of spins or orbitals brings, so the crystal may be unstable against one.", "The values with spin–orbit coupling rest on a further run, with no atom moved. All the others leave it out.", "The hull is built from a list of measured and predicted phases of these elements, in the same method. Most of those were relaxed by a learned potential and then loosely by DFT, which in a few left the potential's cell as it was.", "In our tests the cohesive energies of 22 transition metals missed by 0.4 eV per atom on average, and a compound carries its elements' errors in proportion.", "The states at the Fermi level are averaged over about 0.1 eV.", "A label such as Rh1 counts that element's sites, in the structure's order.", "Our list of phases has no other structure of this formula, so none was compared.", "r²SCAN puts grey tin, the reference for Sn, about 0.1 eV per atom too far below white tin, the metal (against the real difference in Mehl et al., arXiv:2010.07168). So a metal's formation energy can be about 0.1 eV too high for each Sn atom, as our fit to measured intermetallics also finds, with a wide scatter. That changes its energy above the hull only where elemental Sn is a competing phase."], "structure": {"cell": {"a": 4.444, "c": 11.369}, "sites": [["La", "2g", 0, 0.5, 0.2656], ["Y", "1a", 0, 0, 0], ["Rh", "1c", 0.5, 0.5, 0.5], ["Rh", "1d", 0, 0, 0.5], ["Rh", "2g", 0, 0.5, 0.8531], ["Sn", "1b", 0.5, 0.5, 0], ["Sn", "2g", 0, 0.5, 0.6235]], "relaxed_in": "r²SCAN", "before_relaxation": {"source": "a calculated one from the Alexandria database", "space_group": "P-4m2", "cell": {"a": 4.446, "c": 11.524}, "sites": [["La", "2g", 0, 0.5, 0.2651], ["Y", "1a", 0, 0, 0], ["Rh", "1c", 0.5, 0.5, 0.5], ["Rh", "1d", 0, 0, 0.5], ["Rh", "2g", 0, 0.5, 0.8522], ["Sn", "1b", 0.5, 0.5, 0], ["Sn", "2g", 0, 0.5, 0.6242]]}}, "values": {"formation_energy_eV_per_atom": -0.839, "energy_above_hull_meV_per_atom": 52, "cohesive_energy_eV_per_atom": 5.19, "band_gap_eV": 0.0, "states_at_fermi_level_per_eV_per_atom": 0.6, "unenhanced_sommerfeld_coefficient_mJ_per_K2_per_mol_of_atoms": 1.41, "density_g_per_cm3": 8.39, "volume_Å3_per_atom": 22.45, "magnetic_order": "none", "formation_energy_with_spin_orbit_eV_per_atom": -0.838, "band_gap_with_spin_orbit_eV": 0.0, "states_at_fermi_level_with_spin_orbit_per_eV_per_atom": 0.6, "dimensions_of_bonding": 3, "is_polar": false, "nearest_neighbours_Å": {"Rh–Sn": 2.61, "Y–Rh": 2.78, "La–Sn": 3.39}, "neighbours": {"La": "6 Sn (4 at 3.39 and 2 at 3.75 Å), 8 Rh (4 at 3.42 and 4 at 3.47 Å) and 2 Y at 3.75 Å [1 more Sn at 4.07 Å]", "Y": "4 Rh at 2.78 Å, 4 Sn at 3.14 Å and 4 La at 3.75 Å [distorted cuboctahedron]", "Rh1 and Rh2": "4 Sn at 2.63 Å, 4 Rh at 3.14 Å and 4 La at 3.47 Å", "Rh3": "3 Sn (1 at 2.61 and 2 at 2.78 Å), 2 Y at 2.78 Å and 4 La at 3.42 Å", "Sn1": "4 Rh at 2.78 Å, 4 Y at 3.14 Å and 4 La at 3.75 Å [distorted cuboctahedron]", "Sn2": "5 Rh (1 at 2.61 and 4 at 2.63 Å) and 4 La at 3.39 Å"}, "lowest_mixture_of_other_formulas": [{"formula": "LaRhSn", "space_group": "P-62m", "share_of_atoms": 0.577, "formation_energy_eV_per_atom": -0.937, "structure_is_from": "the Materials Project"}, {"formula": "Y4Rh7Sn6", "space_group": "Im-3m", "share_of_atoms": 0.262, "formation_energy_eV_per_atom": -0.865, "structure_is_by_analogy": true}, {"formula": "YRh2", "space_group": "Fd-3m", "share_of_atoms": 0.115, "formation_energy_eV_per_atom": -0.774, "structure_is_from": "the Materials Project"}, {"formula": "LaRh3Sn2", "space_group": "P6mm", "share_of_atoms": 0.046, "formation_energy_eV_per_atom": -0.762, "structure_is_by_analogy": true}], "energy_above_that_mixture_meV_per_atom": 52}, "notes_on_the_results": {"notes": ["The formation energy is relative to double hcp La, hcp Y (ferromagnetic in r²SCAN, unlike the real metal; the moments lower that metal by about 40 meV per Y atom), fcc Rh and grey Sn.", "No lower state came from starting with parallel spins."]}, "run_times": {"relaxation_and_ground_state": ["The learned potential PET-MAD, first guess at the structure, which DFT may not use (10 atoms): 17 s on 4 vCPUs (Intel Xeon).", "r²SCAN single point, 5 runs (10 atoms): from 12 s (144 k-points, light settings) to 28 s (384 k-points) on 4 vCPUs (AMD EPYC), summing to 1.9 min.", "r²SCAN relaxation (10 atoms, 192 k-points, 5 steps): 15 s on 16 vCPUs (Intel Xeon).", "r²SCAN single point with band energies (10 atoms, 196 k-points, bands at 121 k-points): 14 s on 16 vCPUs (Intel Xeon).", "r²SCAN single point with density of states (10 atoms, 147 k-points, 1,176-point k-mesh for the density of states): 15 s on 16 vCPUs (Intel Xeon).", "r²SCAN+SOC single point with density of states (10 atoms, 147 k-points, 1,176-point k-mesh for the density of states): 50 s on 16 vCPUs (AMD EPYC).", "Together these used 34 vCPU-minutes."]}}